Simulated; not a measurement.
{"formula": "C15H14BrN3O4", "space_group": "P2_1", "property": "effective masses", "method": {"name": "r²SCAN+rVV10 without spin–orbit coupling or phonons, as the bare bands' conductivity masses, averaged over each edge's carriers at 300 K", "program": "The DFT code and BoltzTraP2 26.3.1"}, "notes": ["A carrier's mass is the harmonic mean over directions.", "The distance to the next band is the least at one k-point, among the states within 0.1 eV of the edge.", "A density-of-states mass gives the effective density of states at 300 K, and can lie under the conductivity mass where a band isn't parabolic.", "Values are capped at 50 mₑ. A heavier mass is only rough, and the interpolation's noise can make it far too light.", "Coordinates of k are in the reciprocal axes of the conventional cell.", "The remaining notes are on the crystal's structure and ground state.", "In a crystal of molecules, the gap in r²SCAN+rVV10 was typically 35 to 45% narrower than by G₀W₀ in our tests."], "caution": "Some of these results are doubtful; see the notes after them.", "structure": {"cell": {"a": 7.204, "b": 12.93, "c": 7.953, "beta": 104.05}, "sites": [["C", "2a", 0.0987, -0.0016, 0.353], ["C", "2a", 0.104, 0.1237, 0.5947], ["C", "2a", 0.1167, 0.489, 0.729], ["C", "2a", 0.162, 0.1429, 0.7693], ["C", "2a", 0.1536, 0.4068, 0.024], ["C", "2a", 0.1622, 0.495, 0.9257], ["C", "2a", 0.1956, 0.8923, 0.3676], ["C", "2a", 0.2035, 0.409, 0.2042], ["C", "2a", 0.228, 0.5854, 0.0181], ["C", "2a", 0.2347, 0.9549, 0.6402], ["C", "2a", 0.2553, 0.0655, 0.8813], ["C", "2a", 0.2707, 0.5, 0.2908], ["C", "2a", 0.2859, 0.5888, 0.1976], ["C", "2a", 0.2919, 0.9699, 0.8179], ["C", "2a", 0.374, 0.3785, 0.7081], ["H", "2a", 0.0312, 0.1789, 0.499], ["H", "2a", 0.1044, 0.3355, 0.9575], ["H", "2a", 0.1347, 0.2184, 0.8158], ["H", "2a", 0.1687, 0.0536, 0.2842], ["H", "2a", 0.1898, 0.5527, 0.6803], ["H", "2a", 0.1932, 0.3388, 0.2756], ["H", "2a", 0.3133, 0.5034, 0.4308], ["H", "2a", 0.3035, 0.0819, 1.0191], ["H", "2a", 0.3372, 0.6606, 0.2624], ["H", "2a", 0.343, 0.8072, 0.5897], ["H", "2a", 0.3636, 0.908, 0.8998], ["H", "2a", 0.4013, 0.3163, 0.6247], ["H", "2a", 0.4271, 0.3557, 0.8432], ["H", "2a", 0.447, 0.4494, 0.6845], ["O", "2a", 0.1051, 0.7032, 0.8015], ["O", "2a", 0.1717, 0.3941, 0.667], ["O", "2a", 0.208, 0.8356, 0.2503], ["O", "2a", 0.3733, 0.7393, 0.9844], ["N", "2a", 0.1389, 0.03, 0.5352], ["N", "2a", 0.2369, 0.6828, 0.9284], ["N", "2a", 0.2649, 0.8731, 0.5422], ["Br", "2a", 0.4722, 0.1663, 0.3572]], "relaxed_in": "r²SCAN+rVV10", "starting_structure": "a measured one from the Crystallography Open Database"}, "values": {"electron_mass_mₑ": 19, "electron_masses_by_direction_mₑ": {"along b": 7.3, "at 4° from c": "over 50", "at 4° from the normal to the bc plane": "over 50"}, "electron_density_of_states_mass_mₑ": 14, "effective_density_of_conduction_states_at_300_K_per_cm3": 1.3e+21, "conduction_bottom_at": "Γ", "distance_to_the_next_conduction_band_eV": 0.0, "hole_mass_mₑ": "over 50", "hole_masses_by_direction_mₑ": {"along b": 37, "at 15° from [10−1]": "over 50", "at 21° from [101]": "over 50"}, "hole_density_of_states_mass_mₑ": 20, "effective_density_of_valence_states_at_300_K_per_cm3": 2.3e+21, "valence_top_at": "zone-boundary point k = (0, 0, 0.5)", "distance_to_the_next_valence_band_eV": 0.0}, "ground_state": {"method": "r²SCAN+rVV10", "program": "dft", "energy_above_hull_meV_per_atom": 327, "magnetic_order": "none"}, "notes_on_the_results": {"notes": ["Electrons, whose edge lies at Γ: 7.26 mₑ along b, 58 at 4° from c and 150 at 4° from the normal to the bc plane, with a harmonic mean of 18.5. Their density-of-states mass, with all bands and valleys, is 13.9 mₑ. At the edge's own wavevector, the next band lies 0.09 eV higher. Among the states within 0.1 eV of the edge, that vertical distance falls to zero.", "Holes, whose edge lies at the zone-boundary point k = (0, 0, 0.5): 36.6 mₑ along b, 94 at 15° from [10−1] and 170 at 21° from [101], with a harmonic mean of 68. Their density-of-states mass, with all bands and valleys, is 20.5 mₑ. At the edge's own wavevector, the next band lies 0.05 eV lower. Among the states within 0.1 eV of the edge, that vertical distance falls to zero.", "With spin–orbit coupling the conduction bottom is at a point near k = (0.17, 0, 0.08), so the electrons' masses may differ from these.", "A check of the slopes at some points suggests that the interpolation makes the holes about 13% too heavy."], "on_the_method": {"known_error": "We have no test on crystals of molecules or on bands as narrow as its electrons' and holes', whose masses depend strongly on the functional, and whose real carriers often hop as small polarons."}}, "run_times": {"this_property": ["r²SCAN+rVV10 single point with band energies, 6 runs (74 atoms, 12 k-points): from 12 s (bands at 1 k-point) to 8.0 min (bands at 320 k-points) on 16 vCPUs (Intel Xeon), summing to 19 min.", "BoltzTraP2, band interpolation and Boltzmann transport (74 atoms, 10 bands, 274 irreducible k-points): 5 s on 4 vCPUs (AMD EPYC).", "Together these used 5.0 vCPU-hours."]}}